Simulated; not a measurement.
{"conductor": "Rh (fcc)", "grain_boundary": "asymmetric 46.8° boundary (1 -12 8)/(14 -3 2) (Σ19)", "series": ["Asymmetric high-angle grain boundaries in Rh (fcc)", "The asymmetric 46.8° boundary (1 -12 8)/(14 -3 2) (Σ19) in cubic conductors"], "method_of_the_energies": "Plane-wave PAW DFT in our DFT code, at 0 K, without vibrations or spin–orbit coupling. The periodic cell has 238 atoms, and two boundaries about 16 Å apart, which an inversion makes alike. r²SCAN relaxed its atoms (to 0.015 eV/Å, on a coarser mesh, and without the program's test for saddles) and its third vector. The energies are single points on a mesh of 20 k-points in the whole zone, in a single layer along the normal, with a Gaussian smearing of 0.15 eV extrapolated to none, and with the search for lower electronic states on. Those in PBEsol and RPBE are on r²SCAN's structures, scaled evenly to each method's own bulk volume. The plane waves fade out smoothly around 450 eV in r²SCAN, 450 eV in PBEsol and 450 eV in RPBE. The boundary's energy is the excess over the perfect crystal, on the same k-points in the plane, so that much of their error cancels.", "method_of_the_resistance": "Landauer transmission at zero bias between two semi-infinite perfect crystals, from plane-wave PAW DFT in our DFT code, in r²SCAN, PBEsol and LAK (the meta-GGA of Lebeda, Aschebrock and Kümmel), all on one structure. The junction's potential comes from a slab of 348 atoms, with about 15 Å or more of each crystal, k-points that span 38 Å or more, a Gaussian smearing of 0.1 eV and no search for lower electronic states. Each crystal's potential comes from a bulk run of its own. The plane waves fade out smoothly around 450 eV in r²SCAN, 360 eV in PBEsol and 570 eV in LAK. The conductance per area, G, is averaged over the electrons' energies at 300 K, with the atoms at rest, and is summed over 50 inequivalent k-points in r²SCAN, on a fixed mesh of 12×8. With G₁ and G₂ the perfect crystals' ballistic conductances, the specific resistance is 1/G − (1/G₁ + 1/G₂)/2, a formula that takes the arriving electrons' directions to be randomised. 1 fΩ m² is 10⁻¹⁵ Ω m². The junction is one boundary of the periodic cell, cut midway to the next on each side, and not relaxed again. The program's second, refined self-consistent run was left out.", "structure_found_by": "Learned potentials only proposed the structures. 2 independent searches, and one more from their best, made 2,805 trials on the learned NEP89 and PET-MAD-XS, many with annealing, that varied the grains' slide and the boundary's number of atoms. The learned PET-MAD ranked the best. r²SCAN relaxed 5 candidates, and this is the lowest that ended soundly, as the relaxation's mesh ranked them. No larger repeat was tried, and the search kept the boundary to a layer about 10 Å thick.", "tests": "These tests began from our usual meshes, which have a single layer of k-points along the normal. We tested one randomly drawn high-angle boundary in each of nine conductors, in r²SCAN. Grains about 1.7 times as thick changed the energy by at most 3%. Outside MoSi2, they changed the resistance by 4% in Cu and by under 2% in the rest. In six, 18 Å of each crystal in place of 11, and a finer sum over k-points, each changed the resistance by under 1%. MoSi2's changed by 7% with a longer slab and by 2% with a finer sum. Searches twice as long, from other seeds, changed the energy by at most 1.9% for eight boundaries in elemental metals and eight in compounds, but two of their resistances by 5 and 9%. For one boundary each in CoAl, RhAl, IrAl, NiSi and NiSi2, 22 Å of each crystal in place of 15 changed the resistance by at most 0.4%, though a crystal's potential had strayed by up to 0.5 eV. On 15 ordered grain boundaries in 11 conductors, 25 Å of each crystal in the slab changed the resistance by at most 0.5%. As a second code, SIESTA with TBtrans repeated 21 of our smaller general boundaries and faults in PBEsol, on the same structures and by the same formula. Of those, 9 had guests, and all were drawn at random. Our DFT code's whole resistance differed from SIESTA's by a median 0.9%, and by at most 19%.", "lab_check": "This method missed its lab check. As a share of what measured polycrystals show for each boundary crossed, which is itself uncertain by up to twofold, the median resistance of three to five clean general boundaries was about 110% in Al, 30% in Cu and 30% in Ni. Against less certain measurements it was about 110% in Ag, 50% in Au and 90% in Mo. In Zn the search gave too few boundaries to compare. Earlier studies by this method missed too, as real boundaries in bulk metals resisted more than the calculated ones. These energies haven't been compared with measurements.", "geometry": {"chosen": "At random, from the boundaries with unlike planes on the two sides that fit a small periodic cell, are turned by over 15° and lie over 10° from a symmetric one, leaving out those near Σ3 to Σ11. It stands for a general boundary, but isn't a draw from a real film's.", "lower grain": {"plane": "(1 -12 8)", "along_x": "[4 1 1]"}, "upper grain": {"plane": "(14 -3 2)", "along_x": "[1 4 -1]"}, "disorientation_deg": 46.8, "that_smallest_equivalent_rotation's_axis_from_the_boundary's_normal_deg": 41, "sigma": 19, "largest_strain_of_either_grain_in_the_plane_percent": 0.0, "r²SCAN_lattice_constants_A": [3.801, 3.801, 3.801]}, "energy_J_m2": {"r²SCAN": 1.38, "PBEsol": 1.51, "RPBE": 1.24}, "resistance": {"r²SCAN": {"specific_resistance_fOhm_m2": 0.329, "conductance_per_fOhm_m2": 1.327, "perfect_crystal's_ballistic_conductance_per_fOhm_m2": {"lower grain": 2.34, "upper grain": 2.37}, "percent_of_channels_reflected": {"lower grain": 43.3, "upper grain": 43.9}, "percent_that_must_reflect_for_want_of_a_channel_at_the_same_wavevector_of_this_cell": {"lower grain": 2.0, "upper grain": 3.0}, "change_in_the_resistance_on_every_other_k_point_percent": 1.5}, "PBEsol": {"specific_resistance_fOhm_m2": 0.338, "conductance_per_fOhm_m2": 1.306, "perfect_crystal's_ballistic_conductance_per_fOhm_m2": {"lower grain": 2.33, "upper grain": 2.36}, "percent_of_channels_reflected": {"lower grain": 43.8, "upper grain": 44.6}, "percent_that_must_reflect_for_want_of_a_channel_at_the_same_wavevector_of_this_cell": {"lower grain": 2.0, "upper grain": 3.0}, "change_in_the_resistance_on_every_other_k_point_percent": 1.0}, "LAK": {"specific_resistance_fOhm_m2": 0.317, "conductance_per_fOhm_m2": 1.355, "perfect_crystal's_ballistic_conductance_per_fOhm_m2": {"lower grain": 2.36, "upper grain": 2.39}, "percent_of_channels_reflected": {"lower grain": 42.6, "upper grain": 43.4}, "percent_that_must_reflect_for_want_of_a_channel_at_the_same_wavevector_of_this_cell": {"lower grain": 1.0, "upper grain": 3.0}, "change_in_the_resistance_on_every_other_k_point_percent": 1.3}}, "its_range_across_methods_as_percent_of_their_mean": 6.4, "resistivity_that_one_such_boundary_across_a_line_every_10_nm_would_add_uOhm_cm": {"r²SCAN": 3.29, "PBEsol": 3.38, "LAK": 3.17}, "resistance_over_that_of_a_wall_that_scatters_every_electron_at_random": {"r²SCAN": 0.77, "PBEsol": 0.79, "LAK": 0.75}, "copper_by_the_same_methods": {"of": "the same boundary", "specific_resistance_fOhm_m2": {"r²SCAN": 0.124, "PBEsol": 0.124, "LAK": 0.128}, "this_one's_over_that": {"r²SCAN": 2.7, "PBEsol": 2.7, "LAK": 2.5}}, "another_form_of_this_boundary": {"about": "In r²SCAN, the next form, as the relaxation's mesh ranked them.", "energy_J_m2": 1.38, "specific_resistance_fOhm_m2": 0.342}, "the_boundary": {"about": "In r²SCAN, against the perfect crystal with as many atoms. An atom is disturbed if its dozen or so nearest neighbours lie, as a root mean square, over 0.27 Å from their places on either side.", "repeat's_area_A2": 104.4, "excess_volume_A3_per_A2": 0.25, "disturbed_atoms_per_nm2": 30.6, "thickness_of_their_layer_A": 5.5, "change_in_pairs_within_3.24_A_per_nm2": {"Rh–Rh": -14.4}, "shortest_distances_A": {"Rh–Rh": {"here": 2.46, "in_the_bulk": 2.69}}, "roomiest_hole's_distance_to_its_atoms_A": {"here": 2.11, "in_the_bulk": 1.9}}, "structure": {"repeat_in_the_plane_A": [[8.0623, 0.0, 0.0], [-3.5833, 12.9506, 0.0]], "lower_crystal": {"fills_the_heights_below_A": -0.066, "vectors_A": [[-8.0623, 0.0, 0.0], [3.5833, -12.9506, 0.0], [-4.0312, 5.8557, 0.1314]], "atoms_A": [["Rh", 2.24, 6.475, 0.0]]}, "atoms_between_A": [["Rh", 2.24, 6.475, 0.0], ["Rh", -1.789, 12.333, 0.137], ["Rh", 5.818, 5.236, 0.264], ["Rh", 1.793, 11.091, 0.386], ["Rh", 1.345, 3.998, 0.551], ["Rh", -2.684, 9.849, 0.639], ["Rh", 4.921, 2.764, 0.803], ["Rh", 0.901, 8.61, 0.92], ["Rh", 0.449, 1.519, 1.053], ["Rh", 4.476, 7.368, 1.156], ["Rh", 4.031, 0.285, 1.317], ["Rh", 0.003, 6.129, 1.464], ["Rh", 4.036, 11.993, 1.567], ["Rh", 3.577, 4.899, 1.725], ["Rh", -0.442, 10.748, 1.832], ["Rh", -0.895, 3.654, 1.984], ["Rh", 3.139, 9.508, 2.076], ["Rh", 2.686, 2.421, 2.251], ["Rh", -1.339, 8.265, 2.354], ["Rh", 6.272, 1.185, 2.494], ["Rh", 2.236, 7.023, 2.63], ["Rh", -1.78, 12.892, 2.764], ["Rh", 5.815, 5.786, 2.886], ["Rh", 1.786, 11.663, 2.998], ["Rh", 1.349, 4.538, 3.192], ["Rh", -2.674, 10.411, 3.261], ["Rh", 4.918, 3.32, 3.439], ["Rh", 0.906, 9.164, 3.548], ["Rh", 0.455, 2.065, 3.688], ["Rh", 4.471, 7.925, 3.762], ["Rh", 4.026, 0.853, 3.953], ["Rh", 0.01, 6.669, 4.094], ["Rh", 4.031, 12.547, 4.172], ["Rh", 3.564, 5.442, 4.373], ["Rh", -0.421, 11.31, 4.479], ["Rh", -0.906, 4.207, 4.621], ["Rh", 3.125, 10.097, 4.667], ["Rh", 2.699, 2.973, 4.928], ["Rh", -1.329, 8.817, 4.961], ["Rh", 6.261, 1.745, 5.12], ["Rh", 2.231, 7.585, 5.258], ["Rh", 1.84, 0.493, 5.415], ["Rh", 5.792, 6.332, 5.475], ["Rh", 1.767, 12.251, 5.64], ["Rh", 1.347, 5.097, 5.847], ["Rh", -2.649, 10.989, 5.861], ["Rh", 4.908, 3.873, 6.119], ["Rh", 0.894, 9.751, 6.182], ["Rh", 4.446, 8.525, 6.299], ["Rh", 0.473, 2.631, 6.309], ["Rh", 4.033, 1.393, 6.651], ["Rh", -0.01, 7.248, 6.728], ["Rh", 7.681, 0.192, 6.742], ["Rh", 3.588, 5.989, 7.044], ["Rh", -0.367, 11.855, 7.176], ["Rh", 3.121, 10.731, 7.19], ["Rh", -0.958, 4.76, 7.279], ["Rh", -1.342, 9.416, 7.567], ["Rh", 6.249, 2.142, 7.677], ["Rh", 2.741, 3.551, 7.709], ["Rh", 2.231, 8.15, 7.836], ["Rh", 5.736, 7.003, 7.953], ["Rh", 1.888, 1.051, 8.134], ["Rh", 1.382, 5.679, 8.456], ["Rh", -2.742, 11.544, 8.462], ["Rh", 4.32, 9.135, 8.759], ["Rh", 0.273, 3.075, 8.852], ["Rh", 2.979, 12.854, 9.017], ["Rh", 1.478, 10.604, 9.086], ["Rh", 0.228, 8.242, 9.368], ["Rh", 4.388, 1.387, 9.496], ["Rh", 5.728, 3.752, 9.559], ["Rh", -0.94, 5.927, 9.68], ["Rh", -0.534, 12.032, 9.813], ["Rh", 3.454, 5.022, 10.065], ["Rh", -1.781, 9.682, 10.151], ["Rh", 4.864, 7.235, 10.295], ["Rh", 2.212, 2.659, 10.343], ["Rh", 0.761, 0.381, 10.435], ["Rh", 3.912, 10.963, 10.628], ["Rh", 2.581, 8.613, 10.696], ["Rh", 1.27, 6.33, 10.953], ["Rh", 6.607, 1.69, 11.048], ["Rh", -0.102, 3.994, 11.148], ["Rh", 1.679, 12.315, 11.23], ["Rh", 0.396, 10.004, 11.449], ["Rh", -0.968, 7.67, 11.65], ["Rh", 4.395, 3.028, 11.743], ["Rh", 5.724, 5.296, 11.764], ["Rh", 3.045, 0.712, 11.885], ["Rh", -1.9, 11.362, 12.089], ["Rh", 4.802, 8.993, 12.239], ["Rh", 3.463, 6.645, 12.364], ["Rh", 2.159, 4.332, 12.441], ["Rh", 0.81, 2.002, 12.571], ["Rh", 3.929, 12.683, 12.695], ["Rh", 2.604, 10.355, 12.855], ["Rh", 1.258, 8.03, 13.016], ["Rh", -0.086, 5.683, 13.178], ["Rh", 6.629, 3.326, 13.283], ["Rh", 5.282, 1.038, 13.338], ["Rh", 0.348, 11.679, 13.51], ["Rh", -0.998, 9.363, 13.677], ["Rh", 5.726, 7.011, 13.831], ["Rh", 4.376, 4.667, 13.925], ["Rh", 3.044, 2.36, 14.023], ["Rh", 1.699, 0.055, 14.172], ["Rh", 4.833, 10.685, 14.313], ["Rh", 3.49, 8.345, 14.448], ["Rh", 2.143, 6.012, 14.593], ["Rh", 0.82, 3.689, 14.707], ["Rh", 7.525, 1.374, 14.838], ["Rh", 2.592, 12.012, 14.948], ["Rh", 1.252, 9.689, 15.103], ["Rh", -0.088, 7.363, 15.258], ["Rh", 6.629, 5.019, 15.377], ["Rh", 5.276, 2.7, 15.484], ["Rh", 3.943, 0.401, 15.602], ["Rh", -0.983, 11.033, 15.757], ["Rh", -2.333, 8.69, 15.892]], "upper_crystal": {"fills_the_heights_above_A": 15.958, "vectors_A": [[8.0623, 0.0, 0.0], [-3.5833, 12.9506, 0.0], [-1.3437, -2.3237, 0.1314]], "atoms_A": [["Rh", -2.333, 8.69, 15.892]]}}, "run_times": ["r²SCAN relaxation of the bulk, in our DFT code (1 atoms): 8 s on 16 vCPUs (AMD EPYC).", "search for the boundary's low forms, on the learned potentials NEP89, PET-MAD-XS and PET-MAD, 3 runs: 1,944 to 2,006 s each on 32 vCPUs (Intel Xeon).", "r²SCAN relaxation of a form of the boundary, in our DFT code, 5 runs (229 to 238 atoms): 208 to 531 s each on 16 vCPUs (AMD EPYC, Intel Xeon, Intel Xeon 6975P-C).", "r²SCAN single points of the grains' perfect crystals, in our DFT code (1 atoms): 14 s on 16 vCPUs (Intel Xeon).", "r²SCAN single point of the bicrystal, in our DFT code, 2 runs (235 to 238 atoms): 118 to 133 s each on one H100.", "r²SCAN single points of the grains' perfect crystals, in our DFT code (1 atoms): 17 s on one H100.", "PBEsol relaxation of the bulk, in our DFT code (1 atoms): 6 s on 16 vCPUs (AMD EPYC).", "PBEsol single point of the bicrystal, in our DFT code (238 atoms): 78 s on one H100.", "PBEsol single points of the grains' perfect crystals, in our DFT code (1 atoms): 20 s on one H100.", "RPBE relaxation of the bulk, in our DFT code (1 atoms): 6 s on 16 vCPUs (AMD EPYC).", "RPBE single point of the bicrystal, in our DFT code (238 atoms): 74 s on one H100.", "RPBE single points of the grains' perfect crystals, in our DFT code (1 atoms): 13 s on one H100.", "r²SCAN transmission in our DFT code, 2 runs (346 to 348 atoms): 295 to 324 s each on one H100.", "PBEsol transmission in our DFT code (348 atoms): 275 s on one H100.", "LAK transmission in our DFT code (348 atoms): 392 s on one H100."]}